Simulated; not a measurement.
{"formula": "Sr2ZnRhO6", "space_group": "I4/m", "property": "relaxed structure and formation energy", "method": {"name": "r²SCAN", "program": "dft", "known_error": "On oxides and halides in our tests, it missed measured formation enthalpies by 0.07 eV per atom and volumes by 1% on average. Its competing phases and elements may have used any of our builds. Put on one zero, their energies agreed within 0.13 meV per atom in nine of ten, but about one magnetic run in fifty ended in another state."}, "notes": ["A learned potential took the relaxation's first steps, and DFT finished it. No distortion of lower symmetry was looked for, except any that an order of spins or orbitals brings, so the crystal may be unstable against one.", "The hull is built from a list of measured and predicted phases of these elements, in the same method. Most of those were relaxed by a learned potential and then loosely by DFT, which in a few left the potential's cell as it was.", "In our tests the cohesive energies of 22 transition metals missed by 0.4 eV per atom on average, and a compound carries its elements' errors in proportion.", "A label such as O1 counts that element's sites, in the structure's order.", "The formation energy is relative to fcc Sr (ferromagnetic in r²SCAN, unlike the real metal; the moments lower that metal by about 8 meV per Sr atom), hcp Zn, fcc Rh and O₂ molecules.", "Our list of phases has no other structure of this formula, so none was compared.", "Its gap is called direct or indirect in the zone of the magnetic cell, which is twice as large as the crystal's primitive cell and folds its bands.", "The calculation leaves out spin–orbit coupling, which is strong on Rh, and can change or remove the moments, and with them the order and any gap.", "r²SCAN can choose the wrong magnetic order, or give one to a crystal that really has none."], "caution": "Some of these results are doubtful; see the notes after them.", "structure": {"cell": {"a": 5.522, "c": 8.014}, "sites": [["Sr", "4d", 0, 0.5, 0.25], ["Zn", "2a", 0, 0, 0], ["Rh", "2b", 0, 0, 0.5], ["O", "4e", 0, 0, 0.2591], ["O", "8h", 0.2153, 0.2998, 0]], "relaxed_in": "r²SCAN", "before_relaxation": {"source": "a calculated one from the Open Quantum Materials Database", "space_group": "P-1", "cell": {"a": 5.537, "b": 5.546, "c": 5.57, "alpha": 60.38, "beta": 61.3, "gamma": 60.52}, "sites": [["Sr", "2i", 0.2466, 0.2492, 0.2531], ["Zn", "1a", 0, 0, 0], ["Rh", "1h", 0.5, 0.5, 0.5], ["O", "2i", 0.2113, 0.3015, 0.7097], ["O", "2i", 0.2337, 0.7871, 0.6994], ["O", "2i", 0.3242, 0.7479, 0.1882]]}}, "values": {"formation_energy_eV_per_atom": -1.901, "energy_above_hull_meV_per_atom": 0, "cohesive_energy_eV_per_atom": 4.66, "band_gap_eV": 0.47, "gap_is_direct": false, "least_direct_gap_eV": 0.57, "density_g_per_cm3": 5.97, "volume_Å3_per_atom": 12.22, "magnetic_order": "antiferromagnetic", "kind_of_order_is_decided_in_this_method": true, "net_moment_μB_per_formula_unit": 0.0, "dimensions_of_bonding": 3, "is_polar": false, "nearest_neighbours_Å": {"Rh–O": 1.92, "Zn–O": 2.04, "Sr–O": 2.58}, "neighbours": {"Sr": "12 O (4 at 2.58, 4 at 2.76 and 4 at 3.04 Å) [SrO₁₂ cuboctahedron]", "Zn": "6 O (4 at 2.04 and 2 at 2.08 Å) [ZnO₆ octahedron]", "Rh": "6 O (4 at 1.92 and 2 at 1.93 Å) [RhO₆ octahedron]", "O1": "1 Rh at 1.93 Å, 1 Zn at 2.08 Å (Rh–O–Zn 180°) and 4 Sr at 2.76 Å", "O2": "1 Rh at 1.92 Å, 1 Zn at 2.04 Å (Rh–O–Zn 161°) and 4 Sr (2 at 2.58 and 2 at 3.04 Å)"}, "shortest_distances_of_other_pairs_Å": {"Sr–Zn": 3.41, "Sr–Rh": 3.41, "Sr–Sr": 3.9, "Zn–Rh": 3.9}, "lowest_mixture_of_other_formulas": [{"formula": "SrRhO3", "space_group": "Cmcm", "share_of_atoms": 0.5, "formation_energy_eV_per_atom": -1.853, "structure_is_by_analogy": true}, {"formula": "SrO2", "space_group": "C2/c", "share_of_atoms": 0.3, "formation_energy_eV_per_atom": -2.097, "structure_is_from": "OQMD"}, {"formula": "ZnO", "space_group": "P6_3mc", "share_of_atoms": 0.2, "formation_energy_eV_per_atom": -1.636, "structure_is_from": "the Materials Project"}], "energy_above_that_mixture_meV_per_atom": -18}, "notes_on_the_results": {"notes": ["The crystal's relaxation began in space group P-1 with 10 atoms in the primitive cell, and ended within 0.03 Å of the higher symmetry of space group I4/m.", "Through its 12 O, Sr shares faces with 6 Sr, 4 Zn and 4 Rh, and corners with 12 Sr. Through its 6 O, Zn shares faces with 8 Sr, and corners with 6 Rh. Through its 6 O, Rh shares faces with 8 Sr, and corners with 6 Zn.", "The SrO₂ in the mixture lies 9 meV per atom below a measured form, which is in space group I4/mmm (COD 1010114).", "Without a U, the gap in r²SCAN of a compound with moments on an open d shell can be several times too narrow."]}, "run_times": {"relaxation_and_ground_state": ["The learned potential PET-MAD, first guess at the structure, which DFT may not use (10 atoms): 18 s on 4 vCPUs (AMD EPYC).", "r²SCAN single point, 2 runs (10 atoms): 13 s (4×4×4 k-mesh, spin-polarised) and 16 s (180 k-points, light settings) on 4 vCPUs (Intel Xeon).", "r²SCAN single point, 8 runs (spin-polarised): from 5 s (10 atoms, 180 k-points, light settings) to 24 s (10 atoms, 384 k-points) on 16 vCPUs, summing to 83 s.", "r²SCAN relaxation, 4 runs (spin-polarised): from 15 s (10 atoms, 7×7×7 k-mesh, 2 steps) to 33 s (20 atoms, 150 k-points, 2 steps) on 16 vCPUs, summing to 98 s.", "r²SCAN single point with band energies, 3 runs (20 atoms, 150 k-points, spin-polarised): from 15 s (bands at 15 k-points) to 38 s (bands at 275 k-points) on 16 vCPUs, summing to 73 s.", "Together these used 71 vCPU-minutes."]}}